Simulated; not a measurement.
{"formula": "Hf3Fe2Rh", "space_group": "P4/mmm", "property": "magnetocrystalline anisotropy and orbital moments", "method": {"name": "r²SCAN with spin–orbit coupling, in the projected form, by second variation, summed by tetrahedra", "program": "dft", "known_error": "On 20 ferromagnetic metals in our tests, given their measured structures and orders, it had the measured easy direction for 16 and the anisotropy constant within a factor of two for 10, but another order can reverse its sign. r²SCAN has no unique form for spins that can tilt. On 60 random magnets with small cells, in the DFT code but with smearing, older PAW data and coarser k-meshes, the spin–orbit part in its multicollinear form, which we trust less, differed from the projected form's by a median of 21%, and had the other sign for 6. In the projected form, second variation came within 10% of self-consistent runs for 56 of the 58 of those that had both."}, "notes": ["With so heavy an element, second variation can be a third off a self-consistent result.", "The anisotropy is for 0 K, and includes the dipolar energy. We haven't tested the orbital moments against measurements.", "An element's sites are numbered as they come in the structure.", "The remaining notes are on the crystal's structure and ground state.", "r²SCAN puts the magnetic metals Cr, Fe and Co too low in energy beside many of their compounds, so one that has been made can seem unstable, most of all where that element is among its competing phases.", "r²SCAN can give a metal moments that are too large, or that the real one lacks, and can choose the wrong order."], "values": {"anisotropy_constant_MJ_per_m3": 0.3, "anisotropy_energy_meV_per_magnetic_atom": 0.089, "easy_axis": "c", "direction_is_clear_of_the_k_point_error": true, "spin_magnetisation_T": 0.12, "orbital_moments_μB": {"spins along c": {"Hf1": -0.033, "Hf2": -0.017, "Fe": 0.027, "Rh": 0.006}, "spins along a": {"Hf1": -0.033, "Hf2": -0.024, "Fe": 0.023, "Rh": -0.006}}}, "structure": {"cell": {"a": 3.175, "c": 9.603}, "sites": [["Hf", "1a", 0, 0, 0], ["Hf", "2g", 0, 0, 0.3234], ["Fe", "2h", 0.5, 0.5, 0.168], ["Rh", "1d", 0.5, 0.5, 0.5]], "relaxed_in": "r²SCAN", "starting_structure": "a calculated one from the Alexandria database"}, "ground_state": {"method": "r²SCAN", "program": "dft", "energy_above_hull_meV_per_atom": 32, "magnetic_order": "ferromagnetic"}, "notes_on_the_results": {"notes": ["Spin–orbit coupling is added to the collinear state by second variation. In r²SCAN the spin moments within atomic spheres are Hf1 −0.33, Hf2 −0.20, Fe 1.32 μB. The magnetic atoms are taken to be those of Fe.", "The easy axis is c. Spins at right angles to it, along a, cost 0.089 meV per magnetic atom more, so K = 0.296 MJ/m³, to within about 0.093 from the k-points and how they are summed. Within the plane, a is easier than [110] by 0.031 meV per magnetic atom.", "In meV per magnetic atom, the energy along a less that along c is made of +0.057 from spin–orbit coupling in second variation with smearing, +0.035 from removing the smearing and −0.003 from the dipolar fields between the atoms (without a sample's shape). Half the change in each element's spin–orbit energy is Hf +0.011, Fe +0.000, Rh −0.011. That splits what two elements cause together equally between them, and would add up to the first part if second order were exact. Here the shares add up to +0.000, which is far from it, so they are at best a rough guide to which element causes the anisotropy.", "Orbital moments are means over a site's atoms, projected on orthogonalised (Löwdin) atomic orbitals, in second variation, and positive where parallel to the atom's spin.", "The anisotropy field 2|K|/M would be 6.0 T and the hardness 4.92, but no field, magnetic hardness or energy product is given as a value where μ₀M is under 0.2 T.", "The dipolar part is summed over the spin density of the run without spin–orbit coupling. It leaves out each atom's field on itself, taking an atom to be all the points that lie nearest to it.", "In its projected form, r²SCAN sees the spin density only along the direction that is being tested, so a tilt of the spins away from that direction has no exchange field.", "By the DFT code's own check, second variation's spin–orbit part may be off even in sign, through terms of higher order in the coupling or too coarse a k-mesh.", "The finest k-mesh has 11,664 points. The directions' energies are summed on it by tetrahedra, which have no smearing but converge more slowly with the k-mesh. The density, the spin and orbital moments and the elements' shares have a Gaussian smearing of 0.1 eV. The PAW data and the cutoff, of 561 eV, are the defaults of the DFT code."]}, "run_times": {"this_property": ["r²SCAN single point (6 atoms, 432 k-points, spin-polarised): 26 s on 4 vCPUs (Intel Xeon).", "NumPy and SciPy, dipolar sum over the spin density: 4 s on 4 vCPUs (Intel Xeon).", "r²SCAN single point with force-theorem magnetic anisotropy, continued from the converged state, 2 runs (6 atoms, 432 k-points, spin-polarised): 2.9 min (3,456-point k-mesh for the non-self-consistent bands) and 6.6 min (11,664-point k-mesh for the non-self-consistent bands) on 4 vCPUs (Intel Xeon).", "Together these used 40 vCPU-minutes."]}}